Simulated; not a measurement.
{"material": "Pt₃In on InGaAs₂(001)", "family": "metallic compounds on III–V and II–VI semiconductors", "design": {"semiconductor": "InGaAs2", "face": "(001)", "contact": "Pt3In"}, "name": "Pt₃In on InGaAs₂(001)", "semiconductor": "InGaAs2", "semiconductor_face": "(001)", "contact": "Pt3In", "contact_structure": "relaxed from COD 9009698", "contact_space_group": "Pm-3m", "spin": "none, so any magnetic order is left out", "terminating_element": null, "segregated_element": null, "method": "Periodic cells of alternating semiconductor and contact, each with two interfaces and its own orientation of the contact, which takes the strain. The learned potential PET-MAD chose each cell's endings and arrangement. Our DFT code then relaxed all but the semiconductor's middle in r²SCAN (PAW, 480 eV). A barrier joins r²SCAN's Fermi level to the bulk's HSE06 band edges through the electrostatic potential in that middle, with spin–orbit coupling in the valence edge. It and the interface energy are means of the cell's two interfaces. The interface energy is against the bulk semiconductor and the strained contact, whose strain energy is the learned potential's, at the chemical potentials given, which are in the middle of any range that is left free, and against the pure element for any added atoms. That with no reservoir has each cell at the potentials that favour it least, of those that the two crystals allow with the difference between the two mixed elements held as given. A relaxation has settled once its forces are under 0.12 eV/Å and the next step promises under 0.03 eV, or once they are under 0.35 eV/Å and two steps have gained under 0.03 eV.", "check_against_measurements": {"summary": "This method failed its comparison with measurements on such contacts. Against 47 published barriers of cleanly laid contacts on III–V crystals, nearly all pure metals and two on an antimony-covered face, it was 0.30 eV off (root mean square), and 0.19 eV too low on average. The difference between two contacts on one crystal was 0.22 eV off, which is worse than the 0.17 eV of predicting none, though the difference between two semiconductors under one metal did beat that. These compounds, the ordered alloys and interface energies are unchecked. So these values are this method's, and aren't known to be a real contact's.", "properties": {}}, "notes": ["arsenic's chemical potential is against its layers as r²SCAN relaxed them, which lie much further apart than in grey arsenic", "every interface is clean and at 0 K; the search lets the outer 3 to 4 Å of each crystal mix, which for a reactive metal can take up most or all of the contact, as that may be only 11 Å thick", "the search is short and can miss the lowest arrangement, and the barriers have no image lowering or band bending", "the k-mesh is shifted to leave out the zone's centre, so states at a band's very edge aren't sampled; a negative barrier means that the Fermi level lies in the band, and its size is rough", "VASP supplied the band edges' small steps from the k-mesh to the true extrema, and the spin–orbit shift", "the two mixed elements' chemical potentials differ as the energies of formation of InAs and GaAs do, or as nearly as the contact allows", "InGaAs₂ is an ordered crystal, which stands for the alloy with equal parts"], "caution": "Some of these results are doubtful; see the notes after them.", "electron_barrier_eV": 0.1, "hole_barrier_eV": 0.42, "hse06_band_gap_eV": 0.52, "interface_energy_J_per_m2": 0.49, "interface_energy_with_no_reservoir_J_per_m2": 0.67, "values_are": "means over the cells", "cells_without_a_result": 0, "barrier_standard_error_eV": 0.08, "barrier_standard_error_is": "from these cells' scatter", "chemical_potentials_against_the_elements_eV": {"In": -0.36, "Ga": -0.49, "As": -0.36, "Pt": -0.46}, "cells": [{"contact_face": "(100)", "contact_strains_percent": [3.5, 3.5], "area_angstrom2": 86.3, "formula": "As35Ga22In40Pt49", "electron_barrier_eV": -0.06, "hole_barrier_eV": 0.58, "interface_energy_J_per_m2": 0.29, "rough_electron_barriers_at_the_semiconductors_upper_and_lower_faces_from_the_field_in_its_middle_eV": [0.04, -0.16], "k_mesh": [4, 4, 1], "largest_force_eV_per_angstrom": 0.089, "relaxation_settled": true, "thickest_mixed_layer_angstrom": 3.1, "contact_atoms": 69, "contact_atoms_over_3.6_angstrom_from_the_semiconductors": 35, "structure_from_the_learned_potential": {"lattice_angstrom": [[4.154, 8.308, 0.0], [-8.308, 4.154, 0.0], [3.105, 3.383, 36.682]], "species": ["Pt", "Pt", "Pt", "Pt", "Pt", "Pt", "Pt", "Pt", "Pt", "Ga", "Pt", "In", "Pt", "In", "Pt", "In", "In", "In", "Pt", "Pt", "In", "In", "In", "In", "In", "As", "As", "As", "As", "As", "Ga", "Ga", "Ga", "Ga", "Ga", "As", "As", "As", "As", "As", "In", "In", "In", "In", "In", "As", "As", "As", "As", "As", "Ga", "Ga", "Ga", "Ga", "Ga", "As", "As", "As", "As", "As", "In", "In", "In", "In", "In", "As", "As", "As", "As", "As", "Ga", "Ga", "Ga", "Ga", "Ga", "As", "As", "As", "As", "As", "In", "In", "In", "In", "In", "As", "As", "As", "As", "As", "Ga", "Ga", "Ga", "Pt", "Pt", "Pt", "In", "Pt", "In", "In", "In", "Ga", "Pt", "Pt", "Ga", "Ga", "Pt", "In", "Pt", "Pt", "Pt", "Pt", "Pt", "Pt", "Pt", "Pt", "In", "In", "In", "In", "In", "Pt", "Pt", "Pt", "Pt", "Pt", "Pt", "Pt", "Pt", "Pt", "Pt", "Pt", "Pt", "Pt", "Pt", "Pt", "In", "In", "In", "In", "In", "Pt", "Pt", "Pt", "Pt", "Pt"], "cartesian_positions_angstrom": [[2.287, 8.601, -14.683], [-0.595, 9.087, -14.637], [-4.313, 3.71, -14.637], [-7.358, 3.926, -14.607], [1.418, 2.782, -14.571], [-3.52, 9.404, -14.496], [-1.357, 3.413, -14.583], [-4.004, 6.565, -14.514], [-1.147, 6.286, -14.403], [1.007, 5.152, -14.127], [2.822, 6.424, -12.983], [-1.711, 10.788, -12.782], [-2.941, 2.081, -12.775], [-0.268, 1.402, -12.75], [-5.79, 5.302, -12.659], [-2.827, 4.858, -12.608], [0.509, 7.775, -12.544], [-5.0, 7.945, -12.418], [-2.194, 7.994, -12.378], [-3.47, 11.865, -11.04], [2.158, 6.171, -10.447], [-2.22, 2.17, -10.292], [-2.093, 6.344, -10.255], [-2.065, 9.579, -10.163], [-6.205, 5.691, -10.126], [-4.155, 10.53, -8.775], [0.069, 6.225, -8.756], [-0.058, 2.146, -8.728], [-0.059, 10.324, -8.605], [-4.14, 6.202, -8.603], [-4.168, 4.135, -7.238], [-4.154, 8.314, -7.302], [-0.019, 0.096, -7.295], [0.011, 4.187, -7.322], [0.063, 8.264, -7.28], [-6.259, 4.161, -5.926], [2.077, 4.171, -5.944], [2.101, 8.297, -5.907], [-2.057, 4.151, -5.933], [-2.058, 8.305, -5.95], [-2.077, 10.385, -4.323], [-6.231, 6.231, -4.323], [2.077, 6.231, -4.323], [-2.077, 2.077, -4.323], [-2.077, 6.231, -4.323], [-4.154, 2.077, -2.726], [-4.154, 6.231, -2.726], [-4.154, 10.385, -2.726], [0.0, 2.077, -2.726], [0.0, 6.231, -2.726], [-4.154, 4.154, -1.363], [-4.154, 8.308, -1.363], [0.0, 0.0, -1.363], [0.0, 4.154, -1.363], [0.0, 8.308, -1.363], [-6.231, 4.154, 0.0], [2.077, 4.154, 0.0], [2.077, 8.308, 0.0], [-2.077, 4.154, 0.0], [-2.077, 8.308, 0.0], [-2.077, 10.385, 1.597], [-6.231, 6.231, 1.597], [2.077, 6.231, 1.597], [-2.077, 2.077, 1.597], [-2.077, 6.231, 1.597], [-4.154, 2.077, 3.195], [-4.154, 6.231, 3.195], [-4.154, 10.385, 3.195], [0.0, 2.077, 3.195], [0.0, 6.231, 3.195], [-4.154, 4.154, 4.557], [-4.154, 8.308, 4.557], [0.0, 0.0, 4.557], [0.0, 4.154, 4.557], [0.0, 8.308, 4.557], [-6.22, 4.2, 5.88], [2.063, 4.108, 5.87], [2.039, 8.354, 5.988], [-2.077, 4.147, 5.936], [-2.039, 8.268, 5.973], [-1.919, 10.446, 7.428], [-6.302, 6.236, 7.517], [1.891, 6.164, 7.441], [-2.095, 6.169, 7.617], [-2.119, 2.147, 7.64], [-4.16, 10.39, 8.765], [-4.238, 6.237, 9.167], [-0.001, 2.06, 9.245], [0.01, 5.625, 9.256], [-4.201, 2.452, 9.287], [-3.698, 8.432, 10.102], [3.593, 8.146, 10.165], [-0.539, 8.744, 10.599], [-4.493, 4.437, 10.813], [1.265, 6.921, 10.848], [0.521, 3.793, 10.988], [-2.355, 11.404, 12.068], [-2.501, 8.607, 12.191], [-5.998, 6.211, 12.243], [-5.286, 9.34, 12.379], [-2.881, 5.828, 12.41], [-0.803, 2.279, 12.544], [3.326, 7.97, 12.531], [-3.488, 2.57, 12.51], [0.759, 8.329, 12.8], [0.017, 5.422, 12.852], [-1.188, 7.146, 14.223], [-0.976, 9.951, 14.405], [-1.731, 4.061, 14.225], [-4.165, 7.529, 14.248], [1.261, 3.702, 14.22], [-7.444, 5.014, 14.292], [-4.602, 4.574, 14.27], [-3.678, 10.446, 14.417], [1.672, 6.6, 14.46], [-2.061, 1.229, 14.553], [-2.929, 5.801, 16.239], [-5.383, 9.088, 16.307], [0.418, 8.2, 16.445], [-6.297, 3.448, 16.414], [-0.37, 2.533, 16.315], [-3.453, 2.875, 16.313], [-5.789, 6.241, 16.236], [-0.095, 5.34, 16.249], [-2.488, 8.684, 16.33], [3.346, 7.886, 16.371], [-4.571, 4.578, 18.246], [1.258, 3.725, 18.239], [-1.287, 7.007, 18.255], [-3.758, 10.368, 18.281], [-2.095, 1.263, 18.23], [-1.701, 4.131, 18.233], [-4.178, 7.443, 18.251], [1.663, 6.576, 18.245], [-0.891, 9.956, 18.276], [-7.49, 5.04, 18.257], [-2.936, 5.777, 20.167], [-5.404, 9.119, 20.176], [0.442, 8.327, 20.145], [-6.25, 3.34, 20.218], [-0.456, 2.477, 20.175], [-3.374, 2.881, 20.191], [-5.863, 6.12, 20.208], [0.02, 5.396, 20.152], [-2.515, 8.688, 20.18], [3.37, 7.985, 20.173]]}, "structure_relaxed_in_r2scan": {"lattice_angstrom": [[4.154, 8.308, 0.0], [-8.308, 4.154, 0.0], [3.122, 3.396, 36.653]], "species": ["Pt", "Pt", "Pt", "Pt", "Pt", "Pt", "Pt", "Pt", "Pt", "Ga", "Pt", "In", "Pt", "In", "Pt", "In", "In", "In", "Pt", "Pt", "In", "In", "In", "In", "In", "As", "As", "As", "As", "As", "Ga", "Ga", "Ga", "Ga", "Ga", "As", "As", "As", "As", "As", "In", "In", "In", "In", "In", "As", "As", "As", "As", "As", "Ga", "Ga", "Ga", "Ga", "Ga", "As", "As", "As", "As", "As", "In", "In", "In", "In", "In", "As", "As", "As", "As", "As", "Ga", "Ga", "Ga", "Ga", "Ga", "As", "As", "As", "As", "As", "In", "In", "In", "In", "In", "As", "As", "As", "As", "As", "Ga", "Ga", "Ga", "Pt", "Pt", "Pt", "In", "Pt", "In", "In", "In", "Ga", "Pt", "Pt", "Ga", "Ga", "Pt", "In", "Pt", "Pt", "Pt", "Pt", "Pt", "Pt", "Pt", "Pt", "In", "In", "In", "In", "In", "Pt", "Pt", "Pt", "Pt", "Pt", "Pt", "Pt", "Pt", "Pt", "Pt", "Pt", "Pt", "Pt", "Pt", "Pt", "In", "In", "In", "In", "In", "Pt", "Pt", "Pt", "Pt", "Pt"], "cartesian_positions_angstrom": [[2.289, 8.587, -14.676], [-0.576, 9.061, -14.673], [-4.302, 3.688, -14.67], [-7.352, 3.94, -14.673], [1.412, 2.719, -14.622], [-3.533, 9.404, -14.529], [-1.369, 3.395, -14.585], [-4.019, 6.565, -14.56], [-1.161, 6.299, -14.406], [0.896, 5.037, -14.074], [2.782, 6.357, -13.034], [-1.723, 10.784, -12.849], [-2.954, 2.084, -12.738], [-0.28, 1.395, -12.78], [-5.818, 5.266, -12.659], [-2.864, 4.864, -12.635], [0.516, 7.762, -12.559], [-4.995, 7.908, -12.438], [-2.191, 8.041, -12.39], [-3.405, 11.876, -11.0], [2.204, 6.238, -10.468], [-2.226, 2.096, -10.266], [-2.09, 6.403, -10.279], [-2.043, 9.582, -10.173], [-6.158, 5.73, -10.12], [-4.132, 10.509, -8.737], [0.081, 6.224, -8.765], [-0.04, 2.148, -8.714], [-0.059, 10.341, -8.57], [-4.101, 6.187, -8.569], [-4.162, 4.129, -7.209], [-4.157, 8.308, -7.294], [-0.018, 0.095, -7.301], [0.012, 4.194, -7.327], [0.054, 8.26, -7.279], [-6.263, 4.163, -5.914], [2.073, 4.17, -5.936], [2.098, 8.3, -5.905], [-2.051, 4.149, -5.92], [-2.061, 8.305, -5.944], [-2.077, 10.385, -4.323], [-6.231, 6.231, -4.323], [2.077, 6.231, -4.323], [-2.077, 2.077, -4.323], [-2.077, 6.231, -4.323], [-4.154, 2.077, -2.726], [-4.154, 6.231, -2.726], [-4.154, 10.385, -2.726], [0.0, 2.077, -2.726], [0.0, 6.231, -2.726], [-4.154, 4.154, -1.363], [-4.154, 8.308, -1.363], [0.0, 0.0, -1.363], [0.0, 4.154, -1.363], [0.0, 8.308, -1.363], [-6.231, 4.154, 0.0], [2.077, 4.154, 0.0], [2.077, 8.308, 0.0], [-2.077, 4.154, 0.0], [-2.077, 8.308, 0.0], [-2.077, 10.385, 1.597], [-6.231, 6.231, 1.597], [2.077, 6.231, 1.597], [-2.077, 2.077, 1.597], [-2.077, 6.231, 1.597], [-4.154, 2.077, 3.195], [-4.154, 6.231, 3.195], [-4.154, 10.385, 3.195], [0.0, 2.077, 3.195], [0.0, 6.231, 3.195], [-4.154, 4.154, 4.557], [-4.154, 8.308, 4.557], [0.0, 0.0, 4.557], [0.0, 4.154, 4.557], [0.0, 8.308, 4.557], [-6.22, 4.221, 5.876], [2.056, 4.134, 5.881], [2.042, 8.35, 5.983], [-2.077, 4.147, 5.928], [-2.034, 8.277, 5.966], [-1.907, 10.466, 7.43], [-6.297, 6.256, 7.532], [1.877, 6.184, 7.491], [-2.084, 6.169, 7.61], [-2.079, 2.146, 7.647], [-4.148, 10.409, 8.744], [-4.223, 6.287, 9.149], [0.024, 2.081, 9.259], [-0.033, 5.638, 9.312], [-4.169, 2.436, 9.278], [-3.72, 8.473, 10.116], [3.61, 8.18, 10.14], [-0.596, 8.752, 10.556], [-4.511, 4.448, 10.739], [1.295, 7.094, 10.667], [0.475, 3.811, 11.052], [-2.355, 11.387, 12.037], [-2.501, 8.621, 12.19], [-5.957, 6.174, 12.257], [-5.337, 9.323, 12.396], [-2.856, 5.803, 12.389], [-0.818, 2.219, 12.572], [3.321, 7.925, 12.51], [-3.51, 2.581, 12.442], [0.756, 8.279, 12.775], [-0.015, 5.378, 12.941], [-1.173, 7.172, 14.2], [-0.936, 9.98, 14.391], [-1.766, 4.003, 14.219], [-4.122, 7.492, 14.249], [1.253, 3.62, 14.156], [-7.418, 4.952, 14.274], [-4.573, 4.59, 14.293], [-3.67, 10.406, 14.384], [1.663, 6.571, 14.486], [-2.102, 1.178, 14.526], [-2.907, 5.788, 16.244], [-5.383, 9.05, 16.289], [0.402, 8.198, 16.444], [-6.288, 3.433, 16.407], [-0.372, 2.496, 16.29], [-3.433, 2.856, 16.312], [-5.8, 6.236, 16.202], [-0.117, 5.296, 16.218], [-2.445, 8.701, 16.297], [3.36, 7.87, 16.313], [-4.568, 4.588, 18.215], [1.245, 3.7, 18.217], [-1.274, 6.981, 18.223], [-3.743, 10.36, 18.235], [-2.077, 1.242, 18.205], [-1.693, 4.099, 18.222], [-4.16, 7.439, 18.199], [1.671, 6.559, 18.174], [-0.877, 9.963, 18.258], [-7.493, 5.018, 18.24], [-2.924, 5.768, 20.117], [-5.411, 9.11, 20.103], [0.464, 8.306, 20.102], [-6.264, 3.35, 20.189], [-0.439, 2.44, 20.161], [-3.381, 2.873, 20.142], [-5.868, 6.126, 20.174], [0.036, 5.378, 20.111], [-2.487, 8.676, 20.122], [3.358, 7.952, 20.132]]}}, {"contact_face": "(110)", "contact_strains_percent": [3.5, -2.4], "area_angstrom2": 69.0, "formula": "As34Ga17In34Pt38", "electron_barrier_eV": 0.06, "hole_barrier_eV": 0.46, "interface_energy_J_per_m2": 0.52, "rough_electron_barriers_at_the_semiconductors_upper_and_lower_faces_from_the_field_in_its_middle_eV": [0.13, -0.02], "k_mesh": [4, 2, 1], "largest_force_eV_per_angstrom": 0.08, "relaxation_settled": true, "thickest_mixed_layer_angstrom": 1.6, "contact_atoms": 53, "contact_atoms_over_3.6_angstrom_from_the_semiconductors": 30, "structure_from_the_learned_potential": {"lattice_angstrom": [[4.154, 4.154, 0.0], [-8.308, 8.308, 0.0], [2.187, -2.594, 39.165]], "species": ["Pt", "In", "Pt", "Pt", "In", "In", "Pt", "Pt", "Pt", "Pt", "Pt", "Pt", "In", "In", "In", "Pt", "Pt", "As", "As", "In", "In", "In", "In", "As", "As", "As", "As", "Ga", "Ga", "Ga", "Ga", "As", "As", "As", "As", "In", "In", "In", "In", "As", "As", "As", "As", "Ga", "Ga", "Ga", "Ga", "As", "As", "As", "As", "In", "In", "In", "In", "As", "As", "As", "As", "Ga", "Ga", "Ga", "Ga", "As", "As", "As", "As", "In", "In", "In", "In", "As", "As", "As", "As", "Ga", "Ga", "Ga", "Ga", "As", "As", "As", "As", "In", "In", "Pt", "Ga", "In", "In", "In", "In", "Pt", "Pt", "Pt", "Pt", "Pt", "Pt", "Pt", "Pt", "Pt", "Pt", "In", "In", "Pt", "In", "Pt", "Pt", "Pt", "Pt", "Pt", "Pt", "In", "In", "In", "Pt", "Pt", "Pt", "Pt", "Pt", "Pt", "Pt", "Pt", "Pt"], "cartesian_positions_angstrom": [[-4.051, 10.22, -15.64], [-6.121, 8.126, -15.59], [-1.254, 7.416, -15.53], [1.522, 4.656, -15.523], [-0.563, 2.583, -15.497], [-3.32, 5.352, -15.479], [-3.687, 7.854, -14.165], [-1.659, 9.856, -14.155], [3.951, 4.292, -14.15], [1.865, 2.16, -14.124], [-0.854, 5.019, -14.019], [1.14, 7.071, -13.984], [-4.067, 10.252, -12.789], [-1.233, 7.55, -12.719], [1.577, 4.514, -12.7], [-0.366, 2.368, -12.441], [-6.315, 8.238, -12.307], [-4.499, 6.568, -12.314], [-2.038, 4.132, -12.08], [1.731, 2.03, -10.607], [-2.089, 6.348, -10.307], [2.239, 5.924, -10.223], [-6.317, 6.906, -10.023], [-4.361, 10.421, -8.783], [0.044, 6.197, -8.734], [-4.151, 6.272, -8.654], [0.05, 2.024, -8.544], [0.011, 8.292, -7.322], [-4.134, 8.367, -7.313], [-0.022, -0.065, -7.244], [0.007, 4.17, -7.282], [-2.064, 8.32, -5.947], [-6.214, 8.296, -5.93], [2.066, 4.151, -5.902], [-2.078, 4.159, -5.94], [-2.077, 6.231, -4.323], [-6.231, 6.231, -4.323], [2.077, 2.077, -4.323], [2.077, 6.231, -4.323], [0.0, 6.231, -2.726], [-4.154, 6.231, -2.726], [-4.154, 10.385, -2.726], [0.0, 2.077, -2.726], [0.0, 8.308, -1.363], [-4.154, 8.308, -1.363], [0.0, 0.0, -1.363], [0.0, 4.154, -1.363], [-2.077, 8.308, 0.0], [-6.231, 8.308, 0.0], [2.077, 4.154, 0.0], [-2.077, 4.154, 0.0], [-2.077, 6.231, 1.597], [-6.231, 6.231, 1.597], [2.077, 2.077, 1.597], [2.077, 6.231, 1.597], [0.0, 6.231, 3.195], [-4.154, 6.231, 3.195], [-4.154, 10.385, 3.195], [0.0, 2.077, 3.195], [0.0, 8.308, 4.557], [-4.154, 8.308, 4.557], [0.0, 0.0, 4.557], [0.0, 4.154, 4.557], [-2.078, 8.294, 5.928], [-6.23, 8.309, 5.922], [2.079, 4.128, 5.935], [-2.079, 4.178, 5.928], [-2.056, 2.082, 7.478], [-6.191, 6.228, 7.498], [2.068, 2.052, 7.552], [-2.155, 6.239, 7.561], [0.004, 6.284, 9.044], [-4.101, 10.304, 9.103], [-0.025, 2.02, 9.141], [-4.217, 6.253, 9.222], [0.066, 4.221, 10.353], [-4.115, 12.317, 10.476], [-0.061, 8.263, 10.536], [-4.1, 8.352, 10.626], [-2.064, 4.424, 11.711], [2.044, 3.928, 11.802], [-6.286, 8.575, 11.99], [-2.054, 8.091, 12.075], [-1.166, 2.07, 12.598], [-5.607, 6.253, 13.161], [1.427, 2.24, 13.52], [-2.382, 4.316, 14.134], [-1.948, 7.602, 14.972], [-4.657, 10.408, 15.038], [-6.833, 8.363, 15.058], [1.057, 4.696, 15.064], [-1.013, 2.573, 15.172], [-4.045, 5.665, 15.172], [0.572, 7.207, 16.269], [-2.338, 10.07, 16.361], [-1.421, 5.225, 16.341], [-4.38, 8.059, 16.441], [1.342, 2.366, 16.594], [3.379, 4.393, 16.624], [-1.816, 7.629, 17.799], [0.911, 4.864, 17.905], [-3.905, 5.518, 17.905], [-1.175, 2.776, 17.95], [-4.603, 10.353, 18.016], [-6.684, 8.281, 18.103], [0.577, 7.264, 19.3], [-2.161, 9.996, 19.309], [3.316, 4.496, 19.426], [-1.497, 5.2, 19.292], [-4.222, 7.926, 19.334], [1.249, 2.44, 19.39], [-1.827, 7.598, 20.722], [-4.618, 10.379, 20.804], [0.916, 4.847, 20.783], [-3.903, 5.514, 20.745], [-6.698, 8.31, 20.829], [-1.159, 2.769, 20.795], [-1.493, 5.179, 22.166], [-4.276, 7.949, 22.164], [1.269, 2.419, 22.24], [0.59, 7.257, 22.174], [-2.192, 10.035, 22.147], [3.356, 4.505, 22.268]]}, "structure_relaxed_in_r2scan": {"lattice_angstrom": [[4.154, 4.154, 0.0], [-8.308, 8.308, 0.0], [2.217, -2.609, 39.188]], "species": ["Pt", "In", "Pt", "Pt", "In", "In", "Pt", "Pt", "Pt", "Pt", "Pt", "Pt", "In", "In", "In", "Pt", "Pt", "As", "As", "In", "In", "In", "In", "As", "As", "As", "As", "Ga", "Ga", "Ga", "Ga", "As", "As", "As", "As", "In", "In", "In", "In", "As", "As", "As", "As", "Ga", "Ga", "Ga", "Ga", "As", "As", "As", "As", "In", "In", "In", "In", "As", "As", "As", "As", "Ga", "Ga", "Ga", "Ga", "As", "As", "As", "As", "In", "In", "In", "In", "As", "As", "As", "As", "Ga", "Ga", "Ga", "Ga", "As", "As", "As", "As", "In", "In", "Pt", "Ga", "In", "In", "In", "In", "Pt", "Pt", "Pt", "Pt", "Pt", "Pt", "Pt", "Pt", "Pt", "Pt", "In", "In", "Pt", "In", "Pt", "Pt", "Pt", "Pt", "Pt", "Pt", "In", "In", "In", "Pt", "Pt", "Pt", "Pt", "Pt", "Pt", "Pt", "Pt", "Pt"], "cartesian_positions_angstrom": [[-4.088, 10.247, -15.67], [-6.154, 8.132, -15.625], [-1.294, 7.458, -15.596], [1.496, 4.688, -15.592], [-0.602, 2.615, -15.526], [-3.345, 5.372, -15.523], [-3.73, 7.854, -14.204], [-1.68, 9.864, -14.156], [3.933, 4.328, -14.161], [1.799, 2.154, -14.163], [-0.888, 5.059, -14.076], [1.137, 7.12, -14.008], [-4.105, 10.271, -12.818], [-1.272, 7.534, -12.768], [1.546, 4.527, -12.75], [-0.3, 2.319, -12.336], [-6.285, 8.24, -12.328], [-4.479, 6.549, -12.335], [-1.981, 4.124, -12.107], [1.747, 1.914, -10.546], [-2.109, 6.374, -10.335], [2.256, 6.057, -10.189], [-6.303, 6.87, -10.049], [-4.35, 10.414, -8.765], [0.033, 6.186, -8.731], [-4.15, 6.246, -8.639], [0.067, 2.016, -8.486], [0.021, 8.286, -7.316], [-4.134, 8.341, -7.306], [-0.009, -0.077, -7.223], [0.024, 4.169, -7.27], [-2.057, 8.312, -5.941], [-6.209, 8.294, -5.917], [2.075, 4.154, -5.889], [-2.069, 4.158, -5.934], [-2.077, 6.231, -4.323], [-6.231, 6.231, -4.323], [2.077, 2.077, -4.323], [2.077, 6.231, -4.323], [0.0, 6.231, -2.726], [-4.154, 6.231, -2.726], [-4.154, 10.385, -2.726], [0.0, 2.077, -2.726], [0.0, 8.308, -1.363], [-4.154, 8.308, -1.363], [0.0, 0.0, -1.363], [0.0, 4.154, -1.363], [-2.077, 8.308, 0.0], [-6.231, 8.308, 0.0], [2.077, 4.154, 0.0], [-2.077, 4.154, 0.0], [-2.077, 6.231, 1.597], [-6.231, 6.231, 1.597], [2.077, 2.077, 1.597], [2.077, 6.231, 1.597], [0.0, 6.231, 3.195], [-4.154, 6.231, 3.195], [-4.154, 10.385, 3.195], [0.0, 2.077, 3.195], [0.0, 8.308, 4.557], [-4.154, 8.308, 4.557], [0.0, 0.0, 4.557], [0.0, 4.154, 4.557], [-2.078, 8.29, 5.916], [-6.23, 8.308, 5.915], [2.078, 4.127, 5.929], [-2.078, 4.177, 5.92], [-2.047, 2.081, 7.481], [-6.187, 6.221, 7.496], [2.065, 2.048, 7.556], [-2.15, 6.238, 7.562], [0.009, 6.287, 9.032], [-4.104, 10.294, 9.082], [-0.023, 2.023, 9.151], [-4.209, 6.248, 9.215], [0.067, 4.235, 10.359], [-4.129, 12.302, 10.468], [-0.065, 8.262, 10.53], [-4.099, 8.344, 10.622], [-2.05, 4.391, 11.702], [2.039, 3.916, 11.786], [-6.286, 8.515, 11.961], [-2.053, 8.069, 12.043], [-1.17, 2.034, 12.62], [-5.661, 6.226, 13.173], [1.449, 2.191, 13.483], [-2.371, 4.341, 14.136], [-1.93, 7.607, 14.982], [-4.675, 10.395, 15.054], [-6.852, 8.379, 15.067], [1.034, 4.686, 15.066], [-1.047, 2.586, 15.198], [-4.034, 5.684, 15.182], [0.566, 7.239, 16.282], [-2.334, 10.098, 16.322], [-1.418, 5.238, 16.348], [-4.363, 8.052, 16.429], [1.32, 2.376, 16.592], [3.36, 4.393, 16.596], [-1.822, 7.636, 17.812], [0.907, 4.893, 17.922], [-3.908, 5.521, 17.924], [-1.183, 2.796, 17.972], [-4.603, 10.364, 17.998], [-6.685, 8.284, 18.088], [0.563, 7.278, 19.297], [-2.159, 10.008, 19.303], [3.321, 4.522, 19.411], [-1.507, 5.22, 19.287], [-4.228, 7.93, 19.326], [1.238, 2.44, 19.371], [-1.835, 7.61, 20.715], [-4.623, 10.386, 20.773], [0.915, 4.854, 20.764], [-3.918, 5.525, 20.758], [-6.698, 8.315, 20.826], [-1.173, 2.792, 20.798], [-1.502, 5.197, 22.158], [-4.281, 7.96, 22.164], [1.269, 2.441, 22.219], [0.588, 7.274, 22.18], [-2.199, 10.048, 22.152], [3.349, 4.517, 22.257]]}}, {"contact_face": "(111)", "contact_strains_percent": [3.5, -0.4], "area_angstrom2": 86.3, "formula": "As38Ga21In38Pt49", "electron_barrier_eV": 0.09, "hole_barrier_eV": 0.43, "interface_energy_J_per_m2": 0.62, "rough_electron_barriers_at_the_semiconductors_upper_and_lower_faces_from_the_field_in_its_middle_eV": [0.16, 0.03], "k_mesh": [6, 2, 1], "largest_force_eV_per_angstrom": 0.091, "relaxation_settled": true, "thickest_mixed_layer_angstrom": 2.3, "contact_atoms": 66, "contact_atoms_over_3.6_angstrom_from_the_semiconductors": 32, "structure_from_the_learned_potential": {"lattice_angstrom": [[4.154, 4.154, 0.0], [-12.462, 8.308, 0.0], [-4.77, 1.196, 36.559]], "species": ["In", "Pt", "Pt", "In", "Pt", "Pt", "In", "Pt", "Pt", "Pt", "Pt", "Pt", "As", "As", "Pt", "Pt", "In", "Pt", "Pt", "In", "Pt", "Pt", "In", "In", "As", "In", "In", "In", "As", "As", "As", "As", "As", "In", "Ga", "Ga", "Ga", "Ga", "Ga", "As", "As", "As", "As", "As", "In", "In", "In", "In", "In", "As", "As", "As", "As", "As", "Ga", "Ga", "Ga", "Ga", "Ga", "As", "As", "As", "As", "As", "In", "In", "In", "In", "In", "As", "As", "As", "As", "As", "Ga", "Ga", "Ga", "Ga", "Ga", "As", "As", "As", "As", "As", "In", "In", "In", "In", "In", "As", "As", "As", "As", "As", "Ga", "Pt", "Ga", "Pt", "Ga", "Ga", "Pt", "Pt", "Pt", "In", "In", "Pt", "In", "Pt", "Ga", "Ga", "Pt", "Pt", "Pt", "Pt", "In", "Pt", "Pt", "Pt", "Pt", "In", "Pt", "In", "Pt", "Pt", "Pt", "In", "In", "In", "Pt", "Pt", "Pt", "Pt", "Pt", "Pt", "Pt", "Pt", "Pt", "In", "In", "In", "Pt", "Pt", "Pt", "Pt", "Pt", "Pt"], "cartesian_positions_angstrom": [[-1.031, 5.296, -15.267], [-9.309, 7.46, -15.073], [-7.174, 9.501, -15.082], [-12.117, 8.143, -14.99], [-4.475, 8.697, -14.996], [-3.084, 3.23, -15.131], [-6.491, 6.714, -14.924], [-9.953, 10.248, -15.088], [-0.358, 2.57, -15.014], [1.766, 4.725, -14.941], [-5.85, 3.817, -14.744], [-3.756, 5.94, -15.074], [-3.377, 8.268, -12.878], [0.386, 3.88, -13.04], [-6.777, 11.13, -12.764], [-8.23, 6.412, -12.734], [-8.713, 9.137, -12.82], [1.132, 1.537, -12.72], [-5.994, 8.42, -12.51], [-3.78, 4.401, -12.792], [2.768, 4.032, -12.301], [-3.86, 6.585, -11.223], [-1.21, 6.192, -12.305], [-1.909, 2.276, -11.126], [-11.833, 8.283, -10.939], [-6.523, 6.516, -10.693], [-6.14, 9.988, -10.32], [2.012, 2.493, -10.19], [-4.467, 6.2, -8.64], [0.408, 6.19, -8.683], [-0.19, 2.232, -8.751], [-8.296, 10.307, -8.705], [-8.26, 6.219, -8.694], [-2.003, 6.225, -9.387], [-8.36, 8.293, -7.285], [-4.118, 4.071, -7.27], [-4.167, 8.324, -7.279], [0.019, 0.048, -7.403], [0.046, 4.161, -7.241], [-10.42, 8.308, -5.941], [-6.226, 4.135, -5.935], [-6.254, 8.311, -5.932], [2.135, 4.147, -5.931], [-2.054, 4.179, -5.906], [-6.231, 10.385, -4.323], [-2.077, 6.231, -4.323], [-6.231, 6.231, -4.323], [-10.385, 10.385, -4.323], [-2.077, 2.077, -4.323], [-8.308, 6.231, -2.726], [0.0, 6.231, -2.726], [-4.154, 6.231, -2.726], [-8.308, 10.385, -2.726], [0.0, 2.077, -2.726], [-8.308, 8.308, -1.363], [-4.154, 4.154, -1.363], [-4.154, 8.308, -1.363], [0.0, 0.0, -1.363], [0.0, 4.154, -1.363], [-10.385, 8.308, 0.0], [-6.231, 4.154, 0.0], [-6.231, 8.308, 0.0], [2.077, 4.154, 0.0], [-2.077, 4.154, 0.0], [-6.231, 10.385, 1.597], [-2.077, 6.231, 1.597], [-6.231, 6.231, 1.597], [-10.385, 10.385, 1.597], [-2.077, 2.077, 1.597], [-8.308, 6.231, 3.195], [0.0, 6.231, 3.195], [-4.154, 6.231, 3.195], [-8.308, 10.385, 3.195], [0.0, 2.077, 3.195], [-8.308, 8.308, 4.557], [-4.154, 4.154, 4.557], [-4.154, 8.308, 4.557], [0.0, 0.0, 4.557], [0.0, 4.154, 4.557], [-10.375, 8.361, 5.949], [-6.253, 4.127, 5.914], [-6.232, 8.293, 5.901], [2.086, 4.184, 5.981], [-2.068, 4.075, 5.901], [-6.184, 10.382, 7.458], [-6.227, 6.217, 7.495], [-2.024, 2.1, 7.637], [-10.349, 10.435, 7.607], [-2.077, 6.148, 7.444], [-8.304, 6.103, 9.119], [0.076, 2.12, 9.338], [-8.177, 10.498, 9.165], [-4.182, 6.005, 9.131], [-0.088, 6.382, 9.101], [-8.24, 8.303, 10.304], [-5.365, 4.045, 10.46], [0.186, 4.394, 10.448], [-4.133, 8.127, 10.484], [-11.681, 8.395, 10.697], [-5.782, 6.327, 11.205], [1.481, 5.476, 12.372], [-1.274, 5.517, 12.205], [-7.697, 10.667, 12.331], [-3.533, 4.057, 12.282], [2.156, 2.91, 12.38], [-9.772, 8.568, 12.267], [-4.935, 9.964, 12.322], [-6.979, 7.967, 12.42], [-2.73, 7.594, 12.505], [-0.862, 2.952, 12.624], [-3.112, 5.842, 14.445], [2.591, 4.516, 14.714], [-5.159, 3.782, 14.504], [-3.754, 8.678, 14.544], [-11.34, 8.038, 14.598], [0.495, 2.49, 14.646], [-8.566, 7.3, 14.632], [-2.401, 3.085, 14.664], [-9.257, 10.054, 14.686], [-5.815, 6.573, 14.528], [-6.478, 9.436, 14.681], [-0.261, 5.211, 14.737], [-7.399, 6.111, 16.895], [-1.902, 4.711, 16.93], [3.717, 3.345, 16.975], [-2.583, 7.455, 16.816], [-1.16, 1.974, 16.969], [-8.094, 8.903, 16.951], [-4.65, 5.421, 16.81], [0.917, 4.043, 16.978], [-5.996, 10.983, 16.963], [-5.331, 8.187, 16.881], [0.162, 6.822, 16.984], [1.605, 1.263, 16.965], [-4.138, 6.974, 19.128], [1.369, 5.654, 19.237], [-9.696, 8.407, 19.253], [-3.481, 4.27, 19.246], [2.109, 2.88, 19.225], [-4.867, 9.764, 19.208], [-1.406, 6.29, 19.253], [0.017, 0.78, 19.245], [-6.923, 7.748, 19.17], [-6.223, 4.87, 19.098], [-0.675, 3.566, 19.226], [-7.59, 10.488, 19.323]]}, "structure_relaxed_in_r2scan": {"lattice_angstrom": [[4.154, 4.154, 0.0], [-12.462, 8.308, 0.0], [-4.764, 1.193, 36.566]], "species": ["In", "Pt", "Pt", "In", "Pt", "Pt", "In", "Pt", "Pt", "Pt", "Pt", "Pt", "As", "As", "Pt", "Pt", "In", "Pt", "Pt", "In", "Pt", "Pt", "In", "In", "As", "In", "In", "In", "As", "As", "As", "As", "As", "In", "Ga", "Ga", "Ga", "Ga", "Ga", "As", "As", "As", "As", "As", "In", "In", "In", "In", "In", "As", "As", "As", "As", "As", "Ga", "Ga", "Ga", "Ga", "Ga", "As", "As", "As", "As", "As", "In", "In", "In", "In", "In", "As", "As", "As", "As", "As", "Ga", "Ga", "Ga", "Ga", "Ga", "As", "As", "As", "As", "As", "In", "In", "In", "In", "In", "As", "As", "As", "As", "As", "Ga", "Pt", "Ga", "Pt", "Ga", "Ga", "Pt", "Pt", "Pt", "In", "In", "Pt", "In", "Pt", "Ga", "Ga", "Pt", "Pt", "Pt", "Pt", "In", "Pt", "Pt", "Pt", "Pt", "In", "Pt", "In", "Pt", "Pt", "Pt", "In", "In", "In", "Pt", "Pt", "Pt", "Pt", "Pt", "Pt", "Pt", "Pt", "Pt", "In", "In", "In", "Pt", "Pt", "Pt", "Pt", "Pt", "Pt"], "cartesian_positions_angstrom": [[-1.002, 5.281, -15.341], [-9.277, 7.442, -15.095], [-7.114, 9.489, -15.08], [-12.068, 8.121, -15.03], [-4.436, 8.686, -15.024], [-3.053, 3.233, -15.174], [-6.464, 6.687, -14.981], [-9.93, 10.234, -15.13], [-0.318, 2.555, -15.047], [1.827, 4.733, -14.973], [-5.849, 3.734, -14.643], [-3.765, 5.92, -15.107], [-3.413, 8.284, -12.861], [0.466, 3.914, -13.105], [-6.73, 11.166, -12.761], [-8.147, 6.436, -12.77], [-8.71, 9.162, -12.875], [1.124, 1.556, -12.744], [-6.012, 8.417, -12.532], [-3.802, 4.405, -12.825], [2.834, 4.088, -12.295], [-3.881, 6.598, -11.223], [-1.262, 6.147, -12.332], [-2.086, 2.213, -10.977], [-11.793, 8.308, -10.899], [-6.522, 6.509, -10.654], [-6.179, 9.972, -10.333], [1.995, 2.515, -10.226], [-4.43, 6.198, -8.62], [0.391, 6.18, -8.604], [-0.184, 2.242, -8.742], [-8.331, 10.313, -8.699], [-8.295, 6.214, -8.684], [-1.966, 6.295, -9.462], [-8.378, 8.294, -7.277], [-4.124, 4.093, -7.255], [-4.174, 8.32, -7.276], [-0.002, 0.052, -7.407], [0.019, 4.146, -7.211], [-10.437, 8.307, -5.938], [-6.233, 4.138, -5.926], [-6.265, 8.313, -5.931], [2.122, 4.146, -5.92], [-2.067, 4.175, -5.886], [-6.231, 10.385, -4.323], [-2.077, 6.231, -4.323], [-6.231, 6.231, -4.323], [-10.385, 10.385, -4.323], [-2.077, 2.077, -4.323], [-8.308, 6.231, -2.726], [0.0, 6.231, -2.726], [-4.154, 6.231, -2.726], [-8.308, 10.385, -2.726], [0.0, 2.077, -2.726], [-8.308, 8.308, -1.363], [-4.154, 4.154, -1.363], [-4.154, 8.308, -1.363], [0.0, 0.0, -1.363], [0.0, 4.154, -1.363], [-10.385, 8.308, 0.0], [-6.231, 4.154, 0.0], [-6.231, 8.308, 0.0], [2.077, 4.154, 0.0], [-2.077, 4.154, 0.0], [-6.231, 10.385, 1.597], [-2.077, 6.231, 1.597], [-6.231, 6.231, 1.597], [-10.385, 10.385, 1.597], [-2.077, 2.077, 1.597], [-8.308, 6.231, 3.195], [0.0, 6.231, 3.195], [-4.154, 6.231, 3.195], [-8.308, 10.385, 3.195], [0.0, 2.077, 3.195], [-8.308, 8.308, 4.557], [-4.154, 4.154, 4.557], [-4.154, 8.308, 4.557], [0.0, 0.0, 4.557], [0.0, 4.154, 4.557], [-10.379, 8.358, 5.935], [-6.241, 4.126, 5.924], [-6.231, 8.278, 5.893], [2.079, 4.174, 5.962], [-2.07, 4.077, 5.888], [-6.176, 10.373, 7.445], [-6.204, 6.217, 7.529], [-2.034, 2.088, 7.616], [-10.363, 10.427, 7.602], [-2.062, 6.133, 7.457], [-8.312, 6.152, 9.091], [0.052, 2.096, 9.321], [-8.183, 10.503, 9.132], [-4.128, 6.052, 9.165], [-0.06, 6.35, 9.094], [-8.266, 8.325, 10.3], [-5.33, 4.102, 10.407], [0.074, 4.362, 10.473], [-4.186, 8.166, 10.466], [-11.682, 8.362, 10.656], [-5.832, 6.339, 11.194], [1.438, 5.52, 12.356], [-1.29, 5.602, 12.252], [-7.708, 10.663, 12.336], [-3.562, 4.088, 12.29], [2.148, 2.927, 12.366], [-9.817, 8.558, 12.258], [-4.948, 9.966, 12.345], [-7.021, 7.961, 12.427], [-2.771, 7.637, 12.473], [-0.87, 3.007, 12.661], [-3.137, 5.852, 14.436], [2.579, 4.56, 14.669], [-5.175, 3.77, 14.475], [-3.75, 8.689, 14.539], [-11.347, 8.037, 14.606], [0.494, 2.517, 14.637], [-8.572, 7.314, 14.656], [-2.412, 3.113, 14.677], [-9.262, 10.073, 14.66], [-5.828, 6.588, 14.543], [-6.483, 9.432, 14.68], [-0.273, 5.226, 14.781], [-7.405, 6.109, 16.892], [-1.904, 4.693, 16.946], [3.733, 3.377, 16.947], [-2.578, 7.453, 16.797], [-1.136, 1.967, 16.965], [-8.091, 8.923, 16.937], [-4.643, 5.395, 16.788], [0.946, 4.046, 16.978], [-5.996, 10.985, 16.965], [-5.344, 8.185, 16.875], [0.178, 6.82, 16.981], [1.628, 1.272, 16.933], [-4.102, 6.964, 19.086], [1.42, 5.645, 19.221], [-9.662, 8.41, 19.225], [-3.464, 4.264, 19.238], [2.148, 2.869, 19.202], [-4.859, 9.74, 19.19], [-1.368, 6.276, 19.23], [0.065, 0.778, 19.24], [-6.92, 7.73, 19.142], [-6.203, 4.85, 19.071], [-0.627, 3.554, 19.218], [-7.555, 10.477, 19.312]]}}, {"contact_face": "(100)", "contact_strains_percent": [3.5, 3.5], "area_angstrom2": 69.0, "formula": "As31Ga16In30Pt44", "electron_barrier_eV": 0.32, "hole_barrier_eV": 0.2, "interface_energy_J_per_m2": 0.52, "k_mesh": [4, 4, 1], "largest_force_eV_per_angstrom": 0.075, "relaxation_settled": true, "thickest_mixed_layer_angstrom": 0.3, "contact_atoms": 60, "contact_atoms_over_3.6_angstrom_from_the_semiconductors": 44, "structure_from_the_learned_potential": {"lattice_angstrom": [[8.308, 0.0, 0.0], [0.0, 8.308, 0.0], [-1.553, 2.065, 37.537]], "species": ["Pt", "Pt", "Pt", "Pt", "Pt", "Pt", "Pt", "Pt", "In", "In", "In", "In", "Pt", "Pt", "Pt", "As", "As", "As", "Pt", "In", "In", "Ga", "Ga", "Ga", "Ga", "As", "As", "As", "As", "In", "In", "In", "In", "As", "As", "As", "As", "Ga", "Ga", "Ga", "Ga", "As", "As", "As", "As", "In", "In", "In", "In", "As", "As", "As", "As", "Ga", "Ga", "Ga", "Ga", "As", "As", "As", "As", "In", "In", "In", "In", "As", "As", "As", "As", "Ga", "Ga", "Ga", "Ga", "As", "As", "As", "As", "Pt", "Pt", "Pt", "Pt", "In", "In", "In", "In", "Pt", "Pt", "Pt", "Pt", "Pt", "Pt", "Pt", "Pt", "Pt", "Pt", "Pt", "Pt", "In", "In", "In", "In", "Pt", "Pt", "Pt", "Pt", "Pt", "Pt", "Pt", "Pt", "Pt", "Pt", "Pt", "Pt", "In", "In", "In", "In", "Pt", "Pt", "Pt", "Pt"], "cartesian_positions_angstrom": [[1.399, 2.077, -13.122], [5.701, 2.076, -13.114], [7.744, 4.126, -12.998], [7.745, 8.33, -13.003], [3.687, 4.203, -13.115], [3.691, 8.25, -13.113], [1.607, 6.23, -13.142], [5.79, 6.228, -12.958], [1.596, 4.258, -11.23], [1.596, -0.106, -11.23], [5.683, 3.897, -11.104], [5.684, 0.252, -11.102], [3.758, 6.224, -11.065], [3.379, 2.071, -11.337], [7.929, 6.233, -11.042], [0.294, 6.232, -8.597], [3.406, 6.232, -8.624], [7.872, 2.078, -8.608], [5.066, 2.079, -8.994], [2.316, 2.069, -8.938], [5.98, 6.219, -9.16], [0.014, 0.07, -7.21], [8.32, 4.085, -7.207], [4.282, 0.155, -7.487], [4.28, 4.0, -7.49], [6.222, 8.288, -5.902], [6.22, 4.175, -5.902], [2.164, 0.044, -5.959], [2.165, 4.11, -5.96], [6.231, 6.231, -4.323], [6.231, 2.077, -4.323], [2.077, 6.231, -4.323], [2.077, 2.077, -4.323], [0.0, 6.231, -2.726], [8.308, 2.077, -2.726], [4.154, 6.231, -2.726], [4.154, 2.077, -2.726], [0.0, 0.0, -1.363], [8.308, 4.154, -1.363], [4.154, 0.0, -1.363], [4.154, 4.154, -1.363], [6.231, 8.308, 0.0], [6.231, 4.154, 0.0], [2.077, 0.0, 0.0], [2.077, 4.154, 0.0], [6.231, 6.231, 1.597], [6.231, 2.077, 1.597], [2.077, 6.231, 1.597], [2.077, 2.077, 1.597], [0.0, 6.231, 3.195], [8.308, 2.077, 3.195], [4.154, 6.231, 3.195], [4.154, 2.077, 3.195], [0.0, 0.0, 4.557], [8.308, 4.154, 4.557], [4.154, 0.0, 4.557], [4.154, 4.154, 4.557], [6.231, 8.304, 5.921], [6.231, 4.149, 5.921], [2.077, -0.005, 5.921], [2.077, 4.149, 5.921], [6.229, 6.226, 7.528], [2.075, 6.226, 7.528], [2.075, 2.072, 7.529], [6.229, 2.072, 7.529], [4.152, 6.221, 9.124], [8.306, 6.221, 9.123], [4.152, 2.066, 9.124], [-0.002, 2.066, 9.124], [8.301, 4.142, 10.488], [4.148, 4.142, 10.488], [8.304, 8.296, 10.488], [4.15, 8.296, 10.488], [6.224, 4.14, 11.878], [2.07, 4.141, 11.877], [2.073, 8.295, 11.878], [6.227, 8.295, 11.877], [6.228, 6.217, 13.084], [6.229, 2.062, 13.084], [2.075, 2.063, 13.083], [2.075, 6.216, 13.083], [8.306, 6.217, 14.81], [4.152, 6.22, 14.811], [-0.002, 2.065, 14.81], [4.152, 2.062, 14.811], [6.228, 8.294, 14.843], [2.081, 8.294, 14.839], [6.221, 4.14, 14.842], [2.065, 4.14, 14.84], [2.075, 6.218, 16.756], [2.075, 2.061, 16.756], [6.23, 6.215, 16.763], [6.23, 2.064, 16.762], [0.003, 8.294, 16.758], [-0.014, 4.14, 16.764], [4.157, 8.294, 16.77], [4.144, 4.14, 16.76], [8.31, 6.223, 18.684], [8.31, 2.061, 18.684], [4.15, 6.211, 18.682], [4.15, 2.072, 18.682], [2.079, 8.294, 18.696], [2.059, 4.14, 18.691], [6.245, 8.294, 18.698], [6.214, 4.14, 18.706], [2.076, 6.211, 20.62], [2.076, 2.065, 20.619], [6.232, 6.213, 20.62], [6.232, 2.064, 20.62], [0.013, 8.295, 20.62], [-0.019, 4.14, 20.607], [4.17, 8.294, 20.589], [4.123, 4.14, 20.618], [8.299, 6.207, 22.53], [8.301, 2.078, 22.531], [4.178, 6.26, 22.533], [4.177, 2.024, 22.532], [2.13, 8.293, 22.514], [2.046, 4.138, 22.534], [6.235, 8.294, 22.55], [6.186, 4.14, 22.542]]}, "structure_relaxed_in_r2scan": {"lattice_angstrom": [[8.308, 0.0, 0.0], [0.0, 8.308, 0.0], [-1.616, 2.066, 37.565]], "species": ["Pt", "Pt", "Pt", "Pt", "Pt", "Pt", "Pt", "Pt", "In", "In", "In", "In", "Pt", "Pt", "Pt", "As", "As", "As", "Pt", "In", "In", "Ga", "Ga", "Ga", "Ga", "As", "As", "As", "As", "In", "In", "In", "In", "As", "As", "As", "As", "Ga", "Ga", "Ga", "Ga", "As", "As", "As", "As", "In", "In", "In", "In", "As", "As", "As", "As", "Ga", "Ga", "Ga", "Ga", "As", "As", "As", "As", "In", "In", "In", "In", "As", "As", "As", "As", "Ga", "Ga", "Ga", "Ga", "As", "As", "As", "As", "Pt", "Pt", "Pt", "Pt", "In", "In", "In", "In", "Pt", "Pt", "Pt", "Pt", "Pt", "Pt", "Pt", "Pt", "Pt", "Pt", "Pt", "Pt", "In", "In", "In", "In", "Pt", "Pt", "Pt", "Pt", "Pt", "Pt", "Pt", "Pt", "Pt", "Pt", "Pt", "Pt", "In", "In", "In", "In", "Pt", "Pt", "Pt", "Pt"], "cartesian_positions_angstrom": [[1.463, 2.076, -13.143], [5.789, 2.075, -13.167], [7.811, 4.113, -13.036], [7.811, 8.347, -13.036], [3.748, 4.192, -13.167], [3.748, 8.267, -13.168], [1.658, 6.23, -13.202], [5.853, 6.23, -13.075], [1.668, 4.302, -11.252], [1.668, -0.151, -11.251], [5.755, 3.925, -11.157], [5.755, 0.226, -11.156], [3.846, 6.23, -11.14], [3.52, 2.076, -11.424], [7.941, 6.23, -11.086], [0.289, 6.231, -8.622], [3.392, 6.231, -8.69], [7.902, 2.077, -8.574], [4.912, 2.076, -8.961], [2.201, 2.075, -9.151], [5.98, 6.228, -9.218], [-0.016, 0.041, -7.202], [8.293, 4.114, -7.201], [4.205, 0.128, -7.476], [4.205, 4.025, -7.476], [6.186, 8.292, -5.908], [6.186, 4.17, -5.908], [2.135, 0.035, -5.946], [2.136, 4.118, -5.946], [6.231, 6.231, -4.323], [6.231, 2.077, -4.323], [2.077, 6.231, -4.323], [2.077, 2.077, -4.323], [0.0, 6.231, -2.726], [8.308, 2.077, -2.726], [4.154, 6.231, -2.726], [4.154, 2.077, -2.726], [0.0, 0.0, -1.363], [8.308, 4.154, -1.363], [4.154, 0.0, -1.363], [4.154, 4.154, -1.363], [6.231, 8.308, 0.0], [6.231, 4.154, 0.0], [2.077, 0.0, 0.0], [2.077, 4.154, 0.0], [6.231, 6.231, 1.597], [6.231, 2.077, 1.597], [2.077, 6.231, 1.597], [2.077, 2.077, 1.597], [0.0, 6.231, 3.195], [8.308, 2.077, 3.195], [4.154, 6.231, 3.195], [4.154, 2.077, 3.195], [0.0, 0.0, 4.557], [8.308, 4.154, 4.557], [4.154, 0.0, 4.557], [4.154, 4.154, 4.557], [6.231, 8.306, 5.927], [6.231, 4.151, 5.926], [2.077, -0.002, 5.927], [2.077, 4.151, 5.926], [6.231, 6.228, 7.532], [2.077, 6.227, 7.532], [2.077, 2.074, 7.532], [6.231, 2.074, 7.532], [4.154, 6.223, 9.132], [8.308, 6.223, 9.133], [4.154, 2.072, 9.132], [-0.0, 2.071, 9.133], [8.307, 4.146, 10.511], [4.153, 4.146, 10.51], [8.307, 8.3, 10.506], [4.154, 8.301, 10.504], [6.23, 4.144, 11.888], [2.078, 4.144, 11.888], [2.079, 8.298, 11.88], [6.23, 8.298, 11.881], [6.227, 6.224, 13.096], [6.227, 2.064, 13.096], [2.074, 2.063, 13.093], [2.074, 6.224, 13.093], [8.305, 6.216, 14.812], [4.15, 6.218, 14.814], [-0.004, 2.069, 14.812], [4.15, 2.067, 14.813], [6.223, 8.297, 14.889], [2.087, 8.297, 14.886], [6.218, 4.143, 14.882], [2.068, 4.143, 14.88], [2.074, 6.218, 16.787], [2.074, 2.067, 16.787], [6.226, 6.216, 16.796], [6.227, 2.069, 16.796], [0.003, 8.296, 16.749], [-0.012, 4.142, 16.758], [4.158, 8.296, 16.768], [4.146, 4.142, 16.764], [8.31, 6.232, 18.68], [8.31, 2.052, 18.68], [4.149, 6.214, 18.686], [4.149, 2.069, 18.686], [2.092, 8.296, 18.704], [2.065, 4.142, 18.702], [6.24, 8.296, 18.707], [6.226, 4.142, 18.713], [2.072, 6.218, 20.621], [2.072, 2.065, 20.621], [6.233, 6.222, 20.613], [6.234, 2.061, 20.612], [0.024, 8.296, 20.612], [-0.011, 4.142, 20.579], [4.172, 8.296, 20.599], [4.131, 4.142, 20.608], [8.294, 6.19, 22.513], [8.294, 2.092, 22.513], [4.182, 6.245, 22.507], [4.183, 2.038, 22.507], [2.124, 8.295, 22.517], [2.037, 4.142, 22.526], [6.264, 8.296, 22.531], [6.205, 4.141, 22.523]]}}], "notes_on_the_results": {"notes": ["at electron barriers under 0.17 eV the Fermi level is inside r²SCAN's own conduction band, whose electrons may hold the barrier up", "in 3 of its 4 cells the two crystals have mixed, so the interface isn't abrupt: the barrier there is that of the mixed layer found, and not of the contact's own crystal and face, and the interface energy includes the heat of that reaction, as far as this thin cell and short search let it go", "the search could add or remove atoms at the chemical potentials given, as if from a reservoir, and the interface energy includes what that gained; had the two crystals been their only source, with pure elements left over or the alloy's proportions shifted, the same cells would give 0.67 J/m², or less if those elements reacted in turn", "along (001) this ordered alloy is a stack of pure planes, and the search tried only three of each face's four endings, so which parent compound's layer meets the contact, and a surplus of up to a plane, may come from that limit or from only a slight preference", "the calculated gap is 0.2 to 0.4 eV narrower than the measured one"]}, "run_times": ["structure search with the learned potential PET-MAD, 5 runs (113 to 146 atoms): 430 to 1,241 s each on 16 vCPUs (AMD EPYC, Intel Xeon).", "r²SCAN relaxation in our DFT code, 4 runs (121 to 146 atoms): 180 to 323 s each on 16 vCPUs (AMD EPYC).", "r²SCAN single point in our DFT code (146 atoms): 682 s on 60 vCPUs (AMD EPYC).", "r²SCAN single point in our DFT code, 2 runs (121 to 123 atoms): 183 to 219 s each on 16 vCPUs (AMD EPYC).", "r²SCAN single point in our DFT code (146 atoms): 183 s on 60 vCPUs (Intel Xeon)."]}